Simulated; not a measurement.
{"formula": "EuYb2SbI3", "space_group": "P4/mmm", "property": "band gap", "method": {"name": "HSE06, without phonons or spin–orbit coupling", "program": "our DFT code", "known_error": "In our tests on three rock-salt chalcogenides of divalent europium, HSE06's gap was 1 to 1.5 eV narrower than the measured one, and we have no test on its other compounds."}, "notes": ["With divalent europium this gap depends on the code: VASP's is usually about 0.3 eV narrower than our DFT code's.", "Spin–orbit coupling, which is left out, may narrow this gap.", "In our tests on 207 iodides, it took 0.2 eV off the gap in the median, and up to 0.5.", "HSE06 with spin–orbit coupling isn't set up here for magnets.", "The remaining notes are on the crystal's structure and ground state.", "r²SCAN can make the volume of a compound of divalent Eu 5% too small. r²SCAN binds trivalent Yb too weakly, by about 0.6 eV for each Yb atom beyond its usual error, and divalent YbCl₂ by 0.4, in our tests against measurement."], "caution": "The crystal's structure or ground state is in some doubt; see the notes after the results.", "structure": {"cell": {"a": 6.316, "c": 6.36}, "sites": [["Eu", "1a", 0, 0, 0], ["Yb", "2e", 0, 0.5, 0.5], ["Sb", "1b", 0, 0, 0.5], ["I", "1d", 0.5, 0.5, 0.5], ["I", "2f", 0, 0.5, 0]], "relaxed_in": "r²SCAN+rVV10", "starting_structure": "a calculated one from the Open Quantum Materials Database"}, "values": {"band_gap_eV": 0.91, "gap_type": "direct", "valence_top_at": "Γ", "conduction_bottom_at": "Γ", "least_direct_gap_eV": 0.91, "band_gap_with_spin_orbit_eV": null}, "ground_state": {"method": "r²SCAN+rVV10", "program": "our DFT code", "energy_above_hull_meV_per_atom": 30, "band_gap_eV": 0.0, "band_gap_with_spin_orbit_eV": 0.0, "magnetic_order": "ferromagnetic", "kind_of_order_is_decided_in_this_method": false}, "notes_on_the_results": {"notes": ["Both edges belong to the majority spin.", "The structure was relaxed as a metal's, since r²SCAN+rVV10 leaves it no gap.", "The remaining notes are on the crystal's structure and ground state.", "The magnetic order is undecided, since the lowest states are too close to rank with confidence.", "r²SCAN puts europium's and ytterbium's filled 4f states too high, which often closes a gap, and then makes its magnetic order unreliable. In that functional the crystal's electrons nearly fill whole bands, so the real one may well be a semiconductor.", "Spin–orbit coupling takes the ground state's density of states at the Fermi level from 0.10 to 5.34 per eV per atom. So large a change may come from a sharp peak, and is then unreliable.", "r²SCAN+rVV10 can choose the wrong magnetic order in a metal."]}, "run_times": {"this_property": ["Our DFT code, HSE06 single point with band energies, 3 runs (7 atoms, 54 k-points, spin-polarised): from 2.6 min to 8.4 min (both of those: bands at 9 k-points) on 16 vCPUs, summing to 15 min.", "Our DFT code, PBEsol+U single point, 2 runs (7 atoms, 3×3×3 k-mesh, spin-polarised): 19 to 25 s each on 4 vCPUs (Intel Xeon).", "Our DFT code, PBEsol+U search for the lowest filling of the orbitals (7 atoms, 3×3×3 k-mesh, spin-polarised, light settings): 15 s on 4 vCPUs (Intel Xeon).", "Together these used 4.1 vCPU-hours."]}}